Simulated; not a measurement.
{"reaction": "Rh(C5Me5)(CO)2 → Rh(C5Me5)(CO) + CO", "what": "Loss of CO from dicarbonyl(pentamethylcyclopentadienyl)rhodium as a neutral molecule, in the gas", "ligands": {"C5Me5": "pentamethylcyclopentadienyl", "CO": "carbonyl"}, "about": "Each species is calculated as one uncharged molecule in vacuum, in its lowest form found, whatever its form in a real solid, liquid or vapour. Molecules are chosen to fill series, and some have never been made.", "series": ["Loss of CO from Rh(CO)2Z as a neutral molecule, in the gas"], "method": {"program": "The DFT code, in Gaussian basis sets, with all electrons and scalar relativity (X2C).", "structures": "Shapes, conformers and spins were searched with the learned potential OrbMol-v2. The lowest few of each spin were then relaxed in PBE0-D3(BJ), which also gave the harmonic vibrations. That used x2c-TZVPPall on C and H, and the energies' basis on other atoms.", "energies": "Single points on those structures, each with a search for lower electronic states, in x2c-TZVPPall (quadruple zeta from K on) with added diffuse functions, and with no counterpoise correction. Open shells are unrestricted, and so is a singlet where that lowers it. Each species has the spin that is lowest in ωB97M-V, which is the main method. ωB97M(2) is a double hybrid. Its second-order term can fail badly for a partly filled d shell, above all in the first row.", "CCSD(T)": "On restricted Hartree–Fock orbitals, in x2c-TZVPPall, plus MP2's change on going to x2c-QZVPPall with added diffuse functions. Hf to Hg instead have cc-pwCVTZ-PP and cc-pwCVQZ-PP, with core potentials. The valence is correlated, with any shells just under it, and the rest is frozen. It isn't extrapolated to a complete basis.", "thermal_terms": "An ideal gas at 1 bar, of rigid rotors with PBE0-D3(BJ)'s unscaled harmonic vibrations. The entropy of modes under about 100 cm⁻¹ is damped by Grimme's formula. Only one conformer counts, so entropies and free energies of floppy molecules are rough. All the methods share these terms, and the spin–orbit shift.", "charges_and_bond_orders": "Intrinsic charges and spin populations come from the DFT code's own form of intrinsic atomic orbitals, and bond orders are Wiberg–Mayer indices in similar orbitals.", "spin_orbit_coupling": "Its shift is that of self-consistent two-component PBE0, in a triple-zeta basis with spin–orbit core potentials on heavy atoms. A light degenerate radical has its first-order lowering instead, and a free F, Cl or Br atom has its hydride's shift plus that lowering (an atom's from the DFT code's built-in PBE atom)."}, "check_against_measurements": "This reaction counts as unchecked, as the check had too few cases like it. On 25 measured binding enthalpies of neutral ligands (mostly CO on transition metals, and amines and ethers on group 13), ωB97M-V is off by a mean of 13 kJ/mol (12%), and misses the marks that were set beforehand.", "check_of_the_search": "Of 139 random reactions that were searched again, with 2.5 times the effort and other random starts, 0 of 263 species and 2 of 32 saddles came out over 4 kJ/mol lower. The largest fall in a barrier was 41 kJ/mol (13%). The reaction enthalpies moved by a mean of 0.1 kJ/mol (0.04%). That leaves out 1 whose repeat hadn't ended.", "doubts": ["Some of these results are doubtful; see the notes after them."], "products_less_reactants": {"enthalpy_at_298_K_kJ_per_mol": {"ωB97M-V": 208.3, "PBE0-D3(BJ)": 236.2, "r²SCAN-D4": 247.2, "ωB97M(2)": 231.4, "CCSD(T)": 221.9}, "agreement": "The 5 values agree on its sign. They span 39 kJ/mol, or 19% of ωB97M-V's.", "its_parts_kJ_per_mol": {"ωB97M-V electronic energy": 218.6, "spin–orbit shift": -0.8, "PBE0-D3(BJ) zero-point energy": -13.4, "heating to 298 K": 3.8}, "PBE0-D3(BJ)_entropy_at_298_K_J_per_mol_K": 159, "ωB97M-V_Gibbs_energy_at_1_bar_kJ_per_mol": {"298 K": 161, "500 K": 128, "700 K": 95}, "D3(BJ)_dispersion's_part_of_PBE0's_value_kJ_per_mol": 10.5}, "the_broken_bond_in_PBE0-D3(BJ)": {"ligand": "CO", "distances_Å": {"Rh–C": 1.849}, "bond_order": 1.01, "relaxed_force_constant_N_per_m": 334, "ligand's_intrinsic_charge_e": -0.12, "ligand's_Bader_charge_e": -0.17, "electronic_energy_to_part_the_unrelaxed_fragments_kJ_per_mol": 256, "their_relaxation_afterwards_kJ_per_mol": {"the rest": -7, "the ligand": -3}}, "ceilings_on_the_rate": {"method": "A rough ceiling, as no path was searched: the equilibrium constant, times the rate at which the two products would rejoin if every collision of hard spheres 5 Å across did so, and at most kT/h. A barrier to rejoining, a change of spin or the need to line up makes the real rate lower, perhaps by powers of ten. It's the forward rate alone, in the high-pressure limit, so a small molecule at a reactor's pressure can be far slower, and a surface far faster. The rates aren't checked against measurements, and an error of 10 kJ/mol changes one 8-fold at 300 °C. The methods share their entropies, whose error can be tenfold too, and isn't in the spread.", "200 °C": {"log10_of_the_rate_per_s": {"ωB97M-V": -4.7, "PBE0-D3(BJ)": -7.8, "r²SCAN-D4": -9.0, "ωB97M(2)": -7.3, "CCSD(T)": -6.2}, "spread_across_methods_in_powers_of_ten": 4.3, "in_ωB97M-V": {"set_by": "the products' parting", "ΔH_kJ_per_mol": 208, "log10_of_the_prefactor_of_exp(−ΔH/RT)_per_s": 18.2}}, "300 °C": {"log10_of_the_rate_per_s": {"ωB97M-V": -0.7, "PBE0-D3(BJ)": -3.3, "r²SCAN-D4": -4.3, "ωB97M(2)": -2.8, "CCSD(T)": -1.9}, "spread_across_methods_in_powers_of_ten": 3.5, "in_ωB97M-V": {"set_by": "the products' parting", "ΔH_kJ_per_mol": 207, "log10_of_the_prefactor_of_exp(−ΔH/RT)_per_s": 18.2}}, "400 °C": {"log10_of_the_rate_per_s": {"ωB97M-V": 2.1, "PBE0-D3(BJ)": -0.1, "r²SCAN-D4": -0.9, "ωB97M(2)": 0.3, "CCSD(T)": 1.0}, "spread_across_methods_in_powers_of_ten": 3.0, "in_ωB97M-V": {"set_by": "the products' parting", "ΔH_kJ_per_mol": 206, "log10_of_the_prefactor_of_exp(−ΔH/RT)_per_s": 18.1}}}, "species": [{"species": "Rh(C5Me5)(CO)2", "name": "dicarbonyl(pentamethylcyclopentadienyl)rhodium", "formula": "C12H15O2Rh", "spin": "singlet", "spins_tried": ["singlet", "triplet"], "starts_relaxed": {"by the learned potential": 30, "by DFT, until clearly higher": 2}, "in_PBE0-D3(BJ)": {"bonds_to_the_centre": [{"ligand": "C5Me5", "count": 1, "binds": "by 5 of its 5 possible donor atoms", "distances_Å": {"Rh–C": [2.224, 2.227, 2.277, 2.281, 2.281]}, "sum_of_those_bonds'_orders": 0.93, "ligand's_intrinsic_charge_e": -0.29}, {"ligand": "CO", "count": 2, "distances_Å": {"Rh–C": 1.849}, "bond_order": 1.01, "relaxed_force_constant_N_per_m": 334, "ligand's_intrinsic_charge_e": -0.12}], "angles_degrees": {"C–Rh–C": [90], "C–Rh–C5Me5": [135]}, "centre's_charge_e": {"intrinsic": 0.54, "Bader": 0.46}, "dipole_moment_D": 4.07, "highest_filled_level_eV": -5.36, "orbital_gap_eV": 4.57, "zero_point_energy_kJ_per_mol": 629.0, "entropy_at_298_K_J_per_mol_K": 560, "strongest_harmonic_infrared_bands_[cm⁻¹,km/mol]": [[2065, 868], [2123, 1009], [3037, 115], [3046, 65], [3145, 58]], "atoms_Å": "Rh 0.000 0.000 0.000; C 1.157 -2.612 -1.825; C 0.583 -2.139 -0.535; C 1.298 -1.771 0.619; C 2.777 -1.777 0.790; C 0.335 -1.453 1.651; C 0.675 -1.113 3.062; C -0.974 -1.708 1.149; C -2.245 -1.661 1.923; C -0.828 -2.055 -0.224; C -1.931 -2.461 -1.141; H 0.529 -2.331 -2.670; H 2.149 -2.195 -1.996; H 1.248 -3.703 -1.833; H 3.119 -2.739 1.184; H 3.289 -1.607 -0.157; H 3.104 -1.004 1.485; H 0.818 -2.024 3.651; H 1.595 -0.534 3.125; H -0.117 -0.534 3.535; H -3.089 -1.394 1.288; H -2.466 -2.634 2.374; H -2.195 -0.928 2.728; H -2.863 -1.955 -0.893; H -2.108 -3.538 -1.074; H -1.694 -2.232 -2.180; C -0.694 0.913 -1.450; O -1.130 1.473 -2.347; C 0.604 1.600 0.701; O 0.977 2.588 1.142"}}, {"species": "Rh(C5Me5)(CO)", "name": "carbonyl(pentamethylcyclopentadienyl)rhodium", "formula": "C11H15ORh", "spin": "singlet", "spins_tried": ["singlet", "triplet"], "electronic_energies_of_other_low_spins_over_this_one_kJ_per_mol": {"triplet": {"ωB97M-V": 10.1, "PBE0-D3(BJ)": 3.6, "r²SCAN-D4": 0.1, "ωB97M(2)": 15.8}}, "starts_relaxed": {"by the learned potential": 82, "by DFT, until clearly higher": 3}, "in_PBE0-D3(BJ)": {"bonds_to_the_centre": [{"ligand": "C5Me5", "count": 1, "binds": "by 5 of its 5 possible donor atoms", "distances_Å": {"Rh–C": [2.094, 2.254, 2.254, 2.297, 2.298]}, "sum_of_those_bonds'_orders": 1.33, "ligand's_intrinsic_charge_e": -0.23}, {"ligand": "CO", "count": 1, "distances_Å": {"Rh–C": 1.83}, "bond_order": 1.18, "relaxed_force_constant_N_per_m": 326, "ligand's_intrinsic_charge_e": -0.2}], "angles_degrees": {"C–Rh–C5Me5": [139]}, "centre's_charge_e": {"intrinsic": 0.43, "Bader": 0.34}, "dipole_moment_D": 3.57, "highest_filled_level_eV": -4.73, "orbital_gap_eV": 2.58, "zero_point_energy_kJ_per_mol": 602.3, "entropy_at_298_K_J_per_mol_K": 521, "strongest_harmonic_infrared_bands_[cm⁻¹,km/mol]": [[1040, 41], [1492, 39], [2040, 1175], [3032, 167], [3140, 54]], "atoms_Å": "Rh 0.000 0.000 0.000; C -2.306 2.167 0.414; C -1.946 0.733 0.247; C -2.017 -0.002 -1.006; C -2.380 0.572 -2.330; C -1.732 -1.338 -0.698; C -1.648 -2.474 -1.657; C -1.599 -1.472 0.745; C -1.360 -2.762 1.449; C -1.801 -0.219 1.338; C -1.908 0.097 2.787; H -1.999 2.757 -0.449; H -1.837 2.595 1.299; H -3.390 2.275 0.524; H -2.007 1.589 -2.440; H -3.468 0.604 -2.460; H -1.969 -0.020 -3.148; H -2.579 -3.051 -1.665; H -0.847 -3.166 -1.394; H -1.466 -2.126 -2.674; H -2.282 -3.349 1.517; H -0.994 -2.602 2.463; H -0.628 -3.379 0.924; H -1.505 1.084 3.011; H -2.953 0.086 3.117; H -1.364 -0.626 3.395; C 1.052 1.497 0.040; O 1.702 2.447 0.068"}}, {"species": "CO", "name": "carbon monoxide", "formula": "CO", "smiles": "[C-]#[O+]", "spin": "singlet"}], "notes_on_the_results": {"doubts": ["The DFT code warned of Rh(C5Me5)(CO) in r²SCAN-D4 (changed spin), so that method's value is less sure.", "In ωB97M-V the triplet of Rh(C5Me5)(CO) is only 10 kJ/mol higher, which is too little to be sure of its spin."]}, "run_times": ["search over shapes, conformers and spins, with the learned potential OrbMol-v2, 3 runs (2 to 30 atoms): 11 to 379 s each on 4 vCPUs (AMD EPYC, Intel Xeon).", "PBE0-D3(BJ) relaxations and vibrations, in the DFT code, 2 runs (28 to 30 atoms): 454 to 1,212 s each on 16 vCPUs (AMD EPYC).", "single points in four functionals, with PBE0's charges and bond orders, in the DFT code, 3 runs (28 to 30 atoms): 217 to 493 s each on 16 vCPUs (AMD EPYC).", "PBE0-D3(BJ) relaxations and vibrations, in the DFT code (2 atoms): 6 s on 4 vCPUs (AMD EPYC).", "single points in four functionals, with PBE0's charges and bond orders, in the DFT code (2 atoms): 9 s on 4 vCPUs (AMD EPYC).", "PBE0 single points without and with spin–orbit coupling, in the DFT code (30 atoms): 25 s on 16 vCPUs (AMD EPYC).", "CCSD(T) in a triple-zeta basis, and MP2 in a quadruple-zeta one, in the DFT code, 2 runs (28 to 30 atoms): 86 to 118 s each on one H200.", "PBE0 single points without and with spin–orbit coupling, in the DFT code (28 atoms): 322 s on 8 vCPUs (AMD EPYC).", "PBE0 single points without and with spin–orbit coupling, in the DFT code (2 atoms): 3 s on 4 vCPUs (AMD EPYC).", "CCSD(T) in a triple-zeta basis, and MP2 in a quadruple-zeta one, in the DFT code (2 atoms): 3 s on 4 vCPUs (AMD EPYC).", "PBE0-D3(BJ) single points of the two unrelaxed fragments, in the DFT code (28 atoms): 117 s on 8 vCPUs (AMD EPYC)."]}